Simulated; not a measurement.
{"material": "amorphous Tb₁O₀.₉₁N₀.₃₉ on GaAs", "family": "amorphous insulators on silicon, germanium and other cubic channels", "design": {"channel": "GaAs", "host": "Tb", "guest": null, "share": 0.5, "nitrogen": 0.3}, "what": "band alignment of amorphous Tb₁O₀.₉₁N₀.₃₉ and GaAs(001), as the mean of 10 stacks", "method": "A stack is periodic, with two abrupt interfaces on GaAs(001), and has no native oxide, interlayer, hydrogen or fixed charge. Both of the channel's faces end in Ga. The insulator has just enough extra anions to take the electrons of the faces' cut bonds. The insulator was melted and quenched between the faces by the learned potential PET-MAD, with every mass set to 25 u, under restraints that keep the channel whole, its back bonds free of anions, the anions apart and the film unpolarised. Then r²SCAN relaxed it for up to about eight steps at one k-point, with the channel's inner planes held, and lined up the two sides by the potentials at their atoms. The insulator's edges are medians over 6 cells of the glass alone, which PET-MAD quenched and r²SCAN relaxed. They are from PBE0 with 1/ε∞ of exact exchange, in one snapshot of PET-MAD's zero-point and 300 K vibrations. The channel's edges are HSE06's at r²SCAN's lattice, with the valence edge raised as spin–orbit coupling raises r²SCAN's. The code is our DFT code, but for the channel's lattice and spin–orbit shift and the glass's ε∞, which are VASP's. The optical permittivity is from r²SCAN in VASP.", "check_against_measurements": {"summary": "This method failed its check, against internal photoemission from one group on 12 channels and photoemission from seven groups on silicon. Between channels, a change in the insulator's conduction edge over the channel's valence edge was 0.68 eV off (root mean square), where 0.5 was allowed and predicting no change gives 0.70. A change of insulator was 0.69 eV off for electrons, against 0.64, and 0.87 for holes, against 0.92. Without silica, both were about twice as far off as predicting no change. Against internal photoemission, the conduction edges of insulators other than silica lay 0.5 eV too low on silicon, on average, and 0.5 eV too high on germanium. Barriers for holes were 0.7 eV too high on average, and Al₂O₃'s and HfO₂'s on silicon 0.9 to 2.3 eV too high. Nine of the alloy channels weren't compared, SiGe among them. The channel's gap, which the barrier for electrons subtracts, is unchecked, as are the density, the permittivity and the bonds.", "properties": {}}, "known_limit": "Where our DFT code holds a lanthanide's 4f shell in the core, it uses pslibrary's PAW files with an added f projector. That projector was set by agreement with VASP, so a repeat in VASP isn't wholly independent.", "caveats": ["The potential feels no long-range field, and it sets where the ions near the interface end up, and so the interface's dipole. Melting eight pairs again in r²SCAN moved their mean barriers by up to 0.7 eV, and the standard errors leave that out.", "A stack has a gap if r²SCAN gives it over 0.3 eV at its one k-point. The others are averaged in, and the mean is unsound if they are the majority.", "The learned potential treated Tb as Y. DFT has Tb with its 4f shell in the core, so the edges leave out any 4f levels.", "By our own rule, a cell is partly crystallised if its cations' strongest Bragg peak is over half a perfect crystal's. Glassy ones have 0.15 to 0.4 of it, and some lie between.", "The hybrid's gaps of these glasses can miss those of real films by about 2 eV either way. Silica's is 9.9 eV against a measured 8.9 (Afanas'ev and Stesmans, 2000)."], "percent_of_stacks_with_a_gap": 80.0, "channel_gap_ev": 1.231, "values": {"electron_barrier_ev": 1.064, "hole_barrier_ev": 0.901, "insulator_gap_ev": 3.197, "density_g_cm3": 7.853, "optical_permittivity": 4.732}, "standard_errors_of_sampling": {"electron_barrier_ev": 0.085, "hole_barrier_ev": 0.107, "insulator_gap_ev": 0.08, "density_g_cm3": 0.065, "optical_permittivity": 0.052}, "standard_deviation_between_stacks_ev": 0.175, "with_the_glass_edges_from": {"r2scan": {"electron_barrier_ev": 0.67, "hole_barrier_ev": 0.361}, "hse06": {"electron_barrier_ev": 0.938, "hole_barrier_ev": 0.805}, "dielectric_dependent_pbe0_at_rest": {"electron_barrier_ev": 1.166, "hole_barrier_ev": 1.009}}, "partly_crystallised_but_counted_with_the_rest": {"stacks": "3 of 10", "cells_of_the_glass": "1 of 6"}, "definitions": "The barrier for holes is the channel's valence edge less the insulator's, and that for electrons is the insulator's conduction edge less the channel's. By our own rule, the glass's valence edge passes over one filled level for every 20 anions, which in oxides usually puts it 0.2 to 0.7 eV under the highest, and with nitrogen can put it further. Its conduction edge passes over up to as many empty levels that are spread over fewer than ten atoms.", "run_times": ["r²SCAN and HSE06 on the channel's crystal in our DFT code (8 atoms): 46 s on 16 vCPUs (Intel Xeon).", "melt, quench and vibrations of the glass with PET-MAD, 6 runs (99 atoms): 1,347 to 2,157 s each on 4 vCPUs (AMD EPYC).", "r²SCAN relaxation of the glass in our DFT code, 6 runs (99 atoms): 124 to 620 s each on 16 vCPUs (AMD EPYC, Intel Xeon).", "levels of the glass in our DFT code, once with HSE06 and twice with dielectric-dependent PBE0, 6 runs (99 atoms): 419 to 729 s each on 16 vCPUs (Intel Xeon).", "melt and quench of the insulator on the channel with PET-MAD, 10 runs (223 atoms): 815 to 1,514 s each on 16 vCPUs (AMD EPYC).", "r²SCAN relaxation of the stack in our DFT code, 10 runs (223 atoms): 268 to 580 s each on 16 vCPUs (AMD EPYC, Intel Xeon)."]}